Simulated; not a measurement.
{"formula": "Sb4Te2Se", "space_group": "R-3m", "property": "band gap", "method": {"name": "HSE06, without phonons or spin–orbit coupling, but for the values that name the coupling", "program": "dft", "known_error": "In our tests HSE06 closed several narrow gaps, of up to 0.3 eV, and an optical one of 0.75 eV. A zero can also be false where the real crystal has a lower symmetry."}, "notes": ["The calculation keeps the crystal's symmetry, so it could miss a gap that needs orbitals or charges to order, or atoms to pair."], "caution": "The crystal's structure or ground state is in some doubt; see the notes after the results.", "values": {"band_gap_eV": 0.0, "band_gap_with_spin_orbit_eV": 0.0}, "structure": {"cell": {"a": 4.236, "c": 83.889}, "sites": [["Sb", "6c", 0, 0, 0.0328], ["Sb", "6c", 0, 0, 0.2473], ["Sb", "6c", 0, 0, 0.319], ["Sb", "6c", 0, 0, 0.4613], ["Te", "6c", 0, 0, 0.1849], ["Te", "6c", 0, 0, 0.3988], ["Se", "6c", 0, 0, 0.1069]], "relaxed_in": "r²SCAN+rVV10", "starting_structure": "a calculated one, made by putting other elements into a structure from the Materials Project or the Crystallography Open Database and relaxing it with the learned potential PET-OMat"}, "ground_state": {"method": "r²SCAN+rVV10", "program": "dft", "energy_above_hull_meV_per_atom": 4, "band_gap_eV": 0.0, "band_gap_with_spin_orbit_eV": 0.0, "magnetic_order": "none"}, "notes_on_the_results": {"notes": ["The valence and conduction bands overlap, by at least 0.08 eV.", "When HSE06 is made self-consistent with spin–orbit coupling, any gap is still under 0.05 eV.", "The remaining notes are on the crystal's structure and ground state.", "The ground state's bands, in r²SCAN+rVV10, touch or overlap only slightly, and that functional can close a real gap.", "Spin–orbit coupling takes the ground state's density of states at the Fermi level from 0.04 to 0.08 per eV per atom."]}, "run_times": {"this_property": ["HSE06 single point with band energies (14 atoms, 49 k-points, bands at 7 k-points): 78 s on 16 vCPUs (Intel Xeon).", "HSE06+SOC single point with band energies (14 atoms, 49 k-points, bands at 3 k-points): 24 min on 16 vCPUs (Intel Xeon).", "Together these used 6.6 vCPU-hours."]}}